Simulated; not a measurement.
{"formula": "MgAg2Ga", "space_group": "P4/mmm", "property": "relaxed structure and formation energy", "method": {"name": "r²SCAN", "program": "dft", "known_error": "On alloys and other crystals with few anions or none in our tests, it missed measured formation enthalpies by 0.05 eV per atom and volumes by 1.5% on average. Its competing phases and elements may have used any of our builds. Put on one zero, their energies agreed within 0.13 meV per atom in nine of ten, but about one magnetic run in fifty ended in another state."}, "notes": ["A learned potential took the relaxation's first steps, and DFT finished it. No distortion of lower symmetry was looked for, except any that an order of spins or orbitals brings, so the crystal may be unstable against one.", "The hull is built from a list of measured and predicted phases of these elements, in the same method. Most of those were relaxed by a learned potential and then loosely by DFT, which in a few left the potential's cell as it was.", "In our tests the cohesive energies of 22 transition metals missed by 0.4 eV per atom on average, and a compound carries its elements' errors in proportion.", "The states at the Fermi level are averaged over about 0.1 eV.", "The formation energy is relative to hcp Mg, fcc Ag and α-Ga."], "values": {"formation_energy_eV_per_atom": -0.085, "energy_above_hull_meV_per_atom": 42, "cohesive_energy_eV_per_atom": 2.66, "band_gap_eV": 0.0, "states_at_fermi_level_per_eV_per_atom": 0.25, "unenhanced_sommerfeld_coefficient_mJ_per_K2_per_mol_of_atoms": 0.59, "density_g_per_cm3": 7.38, "volume_Å3_per_atom": 17.42, "magnetic_order": "none", "dimensions_of_bonding": 3, "is_polar": false, "nearest_neighbours_Å": {"Ag–Ga": 2.82, "Mg–Ag": 2.84}, "neighbours": {"Mg": "8 Ag at 2.84 Å and 2 Ga at 3.07 Å", "Ag": "4 Ga at 2.82 Å, 4 Mg at 2.84 Å and 2 Ag at 3.03 and 3.11 Å", "Ga": "8 Ag at 2.82 Å and 2 Mg at 3.07 Å"}, "shortest_distances_of_other_pairs_Å": {"Mg–Mg": 3.37, "Ga–Ga": 3.37}, "lowest_mixture_of_other_formulas": [{"formula": "MgAg3", "space_group": "Cmcm", "share_of_atoms": 0.617, "formation_energy_eV_per_atom": -0.13, "structure_is_by_analogy": true}, {"formula": "Mg2Ga5", "space_group": "I4/mmm", "share_of_atoms": 0.335, "formation_energy_eV_per_atom": -0.137, "structure_is_from": "the Materials Project"}, {"formula": "Ag7Ga2", "space_group": "P-62m", "share_of_atoms": 0.048, "formation_energy_eV_per_atom": -0.014, "structure_is_by_analogy": true}], "energy_above_that_mixture_meV_per_atom": 42}, "structure": {"cell": {"a": 3.368, "c": 6.145}, "sites": [["Mg", "1a", 0, 0, 0], ["Ag", "2h", 0.5, 0.5, 0.2533], ["Ga", "1b", 0, 0, 0.5]], "relaxed_in": "r²SCAN", "before_relaxation": {"source": "a calculated one from the Open Quantum Materials Database", "space_group": "P4/mmm", "cell": {"a": 3.433, "c": 6.139}, "sites": [["Mg", "1a", 0, 0, 0], ["Ag", "2h", 0.5, 0.5, 0.251], ["Ga", "1b", 0, 0, 0.5]]}}, "notes_on_the_results": {"notes": ["Another structure of this formula, one from the Materials Project in space group Fm-3m, lies 34 meV per atom below the crystal. That structure has a formation energy of −0.119 eV per atom and 16.9 Å³ per atom, and is listed with 4 atoms in its primitive cell. On its own mesh of k-points, that structure's gap is zero in r²SCAN.", "No lower state came from starting with parallel spins."]}, "run_times": {"relaxation_and_ground_state": ["The learned potential PET-MAD, first guess at the structure, which DFT may not use (4 atoms): 12 s on 4 vCPUs (Intel Xeon).", "r²SCAN single point, 4 runs (4 atoms): from 7 s (432 k-points, light settings) to 11 s (432 k-points, spin-polarised, light settings) on 4 vCPUs (Intel Xeon), summing to 35 s.", "r²SCAN relaxation (4 atoms, 512 k-points, 4 steps): 11 s on 4 vCPUs (Intel Xeon).", "r²SCAN relaxation (4 atoms, 3,072 k-points, 6 steps): 8 s on 16 vCPUs (Intel Xeon).", "r²SCAN single point with band energies (4 atoms, 640 k-points, bands at 277 k-points): 13 s on 4 vCPUs (Intel Xeon).", "Together these used 6.9 vCPU-minutes."]}}